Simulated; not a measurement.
{"formula": "CuReF6", "space_group": "Cc", "property": "magnetic ground state among collinear orders", "method": {"name": "r²SCAN", "program": "dft", "known_error": "On insulators without a U in our tests, it told rightly whether a magnet has a net moment or is an antiferromagnet in 124 of 135, missed measured ordered moments by 0.4 μB on average, and gave an order to 9 of 22 that really have none. Its competing phases and elements may have used any of our builds. Put on one zero, their energies agreed within 0.13 meV per atom in nine of ten, but about one magnetic run in fifty ended in another state."}, "notes": ["The moments are spins alone, and a site's is that within a sphere whose radius is about 0.4 of its atom's shortest bond. That holds only a third to three quarters of a 4d or 5d ion's spin.", "A label such as F6 counts that element's sites, in the structure's order.", "The values with spin–orbit coupling rest on a further run, with no atom moved and the spins started along c. All the others leave it out.", "The magnetic orders were compared without spin–orbit coupling, which is strong on Re, and can change which is lowest."], "caution": "Some of these results are doubtful; see the notes after them.", "values": {"magnetic_order": "ferrimagnetic", "kind_of_order_is_decided_in_this_method": true, "net_moment_μB_per_formula_unit": 2.0, "magnetisation_T": 0.23, "site_moments_μB": {"Cu": -0.62, "Re": 1.31, "F6": 0.07, "F5": 0.04, "F2": 0.03, "F3": 0.08}, "with_spin_orbit": {"sizes_of_spin_moments_μB": {"Cu": 0.61, "Re": 1.27}, "net_spin_moment_μB_per_formula_unit": 1.94}, "without_it_on_the_same_k_points": {"sizes_of_spin_moments_μB": {"Cu": 0.62, "Re": 1.31}, "net_spin_moment_μB_per_formula_unit": 2.0}, "list_of_orders": [{"order": "the ground state's order (spins opposed in all of the Cu–Re pairs at 3.70 Å, none of the Cu–Cu pairs at 4.96 Å and none at 5.49 Å)", "energy_meV_per_magnetic_atom": 0}, {"order": "spins opposed in 2/3 of the Cu–Re pairs at 3.70 Å, 2/3 of the Cu–Cu pairs at 4.96 Å and 2/3 at 5.49 Å", "energy_meV_per_magnetic_atom": 14.3}, {"order": "spins opposed in half of the Cu–Re pairs at 3.70 Å, 2/3 of the Cu–Cu pairs at 4.96 Å and 1/3 at 5.49 Å", "energy_meV_per_magnetic_atom": 16.9}]}, "structure": {"cell": {"a": 4.93, "b": 8.603, "c": 9.465, "beta": 90.9}, "sites": [["Cu", "4a", 0, 0.166, 0], ["Re", "4a", 0.0125, 0.4789, 0.7495], ["F", "4a", 0.1656, 0.3145, 0.8712], ["F", "4a", 0.1846, 0.3629, 0.3693], ["F", "4a", 0.2024, 0.0133, 0.3686], ["F", "4a", 0.3388, 0.4777, 0.6314], ["F", "4a", 0.3406, 0.1729, 0.1252], ["F", "4a", 0.3693, 0.1414, 0.6308]], "relaxed_in": "r²SCAN", "starting_structure": "a calculated one from the Alexandria database"}, "ground_state": {"method": "r²SCAN", "program": "dft", "energy_above_hull_meV_per_atom": 0}, "notes_on_the_results": {"notes": ["By their coarse meshes of k-points, the list's energies can be several meV off.", "The crystal's relaxation began in space group P-31c with 16 atoms in the primitive cell, and didn't keep that symmetry.", "Spins are opposed in all of the Cu–Re pairs at 3.59 Å and in all at 3.62 Å. The pairs that F bridges at over 140° are Cu–F–Re at 3.72 Å (141°) and 3.86 Å (141°), all opposed.", "This is the lowest state found from 13 collinear starts. The list's distances and energies, per Cu or Re atom, are from rougher runs with fewer k-points, on the structure to which parallel spins first relaxed. Some spins of a parallel start turned over by themselves, so there is no relaxed parallel state to compare with. The list leaves out further states, from +49 up. In the list, the states at 0 and +14.3 are metals.", "The state that parallel spins led to gains 62 meV per Cu or Re atom on leaving the crystal's symmetry, under which the electrons share a degenerate level's orbitals equally. That comes from filling some of those orbitals rather than others, together with the distortion, and mostly from the filling if the atoms hardly move.", "Without a U, the gap in r²SCAN of a compound with moments on an open d shell can be several times too narrow."]}}